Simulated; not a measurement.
{"formula": "Mg2InSbN4", "space_group": "Pmn2_1", "property": "point defect", "of": {"defect": "Al on Mg's site"}, "method": {"name": "HSE06 supercell at one k-point, with the atoms held where r²SCAN left them after a search in PBEsol, and corrected for its size", "program": "VASP 6.6.1, with our DFT code for the band gap and the permittivities, and pydefect 0.10.1 for the correction", "known_error": "Twenty donors' levels were 0.13 eV from measured ones on average, but the eight deeper than 0.1 eV were 0.3 off and the worst 1.2."}, "notes": ["Charges from +1 to −1 were calculated, in a supercell of 64 atoms whose images lie 10.6 Å apart. There, at one mean-value k-point, away from Γ, VASP relaxed ten defect structures with PBEsol, and then, with r²SCAN, the best at each charge that the defect held. A relaxation stops, often at its first step in the second functional, once it is predicted to gain under 4 meV more in the first or 8 meV in the second, and that gain is counted. One that runs out of steps may have up to 50 meV left. The size correction (after Kumagai and Oba) uses a static permittivity of 8.4 to 10.4 by axis.", "Only the nearest neighbours are listed, so longer bonds may be left out.", "A shallow level's depth isn't the hybrid's own, since the model takes its mass and permittivity from the study in r²SCAN.", "The remaining notes are on the crystal's structure and ground state.", "The gap in r²SCAN is typically 20 to 30% too narrow, by our tests."], "caution": "Some of these results are doubtful; see the notes after them.", "values": {"host_band_gap_eV": 2.24, "stable_charges": [1, 0], "transition_levels": [{"charges": "+1/0", "above_valence_band_eV": 2.21, "below_conduction_band_eV": 0.03, "kind": "shallow donor"}]}, "structure": {"cell": {"a": 6.831, "b": 5.943, "c": 5.486}, "sites": [["Mg", "4b", 0.2492, 0.167, 0], ["In", "2a", 0, 0.3351, 0.4989], ["Sb", "2a", 0, 0.6701, 0.9952], ["N", "2a", 0, 0.349, 0.1022], ["N", "2a", 0, 0.6779, 0.632], ["N", "4b", 0.2355, 0.8337, 0.1177]], "relaxed_in": "r²SCAN", "starting_structure": "a calculated one from the Alexandria database"}, "ground_state": {"method": "r²SCAN", "program": "our DFT code", "energy_above_hull_meV_per_atom": 7, "magnetic_order": "none"}, "notes_on_the_results": {"notes": ["VASP then ran HSE06 on two of the defect's structures and on the perfect cell, with the atoms held. Those are the states that were stable in r²SCAN or might become so, and the hybrid hasn't tested any other charge. The valence-band top is the perfect cell's highest level, moved by r²SCAN's step from its k-point to the true top, and the gap of 2.2 eV is HSE06's by our DFT code. These values leave out spin–orbit coupling, which hardly changes the ground state's gap.", "As the Fermi level rises through the gap, the defect's charge goes from +1 to 0. (+1/0) is shallow: no deeper state of its electron was found, and a hydrogen-like model with a calculated band mass of 0.18 free-electron masses binds it by roughly 0.028 eV. No negative state was found to be stable in the gap.", "Counting from the valence-band top, the study from r²SCAN's energies, in the same gap, has (+1/0) shallow, about 0.028 eV from the conduction-band bottom by a hydrogen-like model.", "At a charge of +1, it has 4 N at 1.93 Å, where Mg had 4 N at 2.09 Å.", "In HSE06 some of the charge is in a band at a charge of 0, so that state is left out.", "At a charge of −1 the extra electrons spread widely from each of the search's usual starting structures that settled in PBEsol, whose conduction band lies too low. So four distorted starting structures were relaxed again at a k-point where that band lies 0.92 eV higher. None gave a settled structure with those electrons localised in the gap. A DX centre isn't ruled out.", "These further numbers aren't settled. A state at a charge of 0 isn't counted, since some of the charge is in a band. If it is counted, then by HSE06's own states, at +1 and 0, (+1/0) lies 0.58 eV inside the conduction band. The energy of so spread an electron depends on the cell. At its one k-point, the perfect crystal's lowest empty level lies 0.96 eV above the conduction-band bottom, and the electron gains up to 0.15 eV by exchange with itself."]}, "run_times": {"this_property": ["Our DFT code, r²SCAN single point (16 atoms, 48 k-points): 11 s on 4 vCPUs (AMD EPYC).", "Our DFT code, HSE06 single point (16 atoms, 54 k-points): 61 s on 16 vCPUs (AMD EPYC).", "Our DFT code, r²SCAN single point with band energies (16 atoms, 108 k-points, bands at 4 k-points): 18 s on 4 vCPUs (AMD EPYC).", "Our DFT code, r²SCAN DFPT Γ-point phonons, permittivity and Born charges with their ground state (16 atoms, 72 k-points, 336-point k-mesh for the density and further k-points of its own for the field's response): 2.9 min on 16 vCPUs (AMD EPYC).", "pydefect, finite-size charge corrections, 10 runs: 2 to 3 s each on 4 vCPUs (AMD EPYC), summing to 28 s.", "Its runs, timed or not, include those on the perfect crystal, and the semilocal search for the defect's structures."]}}